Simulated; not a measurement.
{"formula": "Ba3Bi2S7", "space_group": "C2/m", "property": "spin–orbit splittings at the band edges", "method": {"name": "r²SCAN with spin–orbit coupling", "program": "dft", "known_error": "In our tests on 11 semiconductors with no atom heavier than tellurium, r²SCAN's split-off energies were typically 5% under the measured ones (in Carrier and Wei, arXiv:cond-mat/0403409), while its gaps are usually too narrow, and its spin splittings have had only one test against measurement (Sakano et al., arXiv:1205.3005)."}, "notes": ["The bands, and so the gap, were made self-consistent with spin–orbit coupling, with no atom moved.", "The crystal has an inversion, which with time reversal keeps every level twofold, so no band's spins are split.", "Coordinates of k are in the reciprocal axes of the conventional cell."], "caution": "The crystal's structure or ground state is in some doubt; see the notes after the results.", "structure": {"cell": {"a": 13.105, "b": 12.35, "c": 9.249, "beta": 112.06}, "sites": [["Ba", "4i", 0.0623, 0, 0.2373], ["Ba", "8j", 0.1788, 0.2441, 0.7026], ["Bi", "4g", 0, 0.2833, 0], ["Bi", "4i", 0.4362, 0, 0.6674], ["S", "4i", 0.1245, 0, 0.6086], ["S", "4i", 0.279, 0, 0.7893], ["S", "4i", 0.3324, 0, 0.379], ["S", "8j", 0.0771, 0.2709, 0.3312], ["S", "8j", 0.1409, 0.1445, 0.0032]], "relaxed_in": "r²SCAN+rVV10", "starting_structure": "a guess, made by putting other elements into another crystal's structure, and relaxing or resizing it with learned potentials"}, "values": {"r²SCAN_gap_without_the_coupling_eV": 1.86, "r²SCAN_gap_with_the_coupling_eV": 1.78, "valence_top_at": "near k = (0, 0.58, 0.33)", "conduction_bottom_at": "near k = (0.71, 0, −0.52)", "valence_spin_splitting_meV": 0, "valence_spin_splitting_coefficient_α_eV_Å": 0, "conduction_spin_splitting_meV": 0, "conduction_spin_splitting_coefficient_α_eV_Å": 0}, "ground_state": {"method": "r²SCAN+rVV10", "program": "dft", "energy_above_hull_meV_per_atom": 0, "magnetic_order": "none"}, "notes_on_the_results": {"notes": ["Without the coupling, neither edge is a threefold level that lies clear of the other bands, so no split-off energy is given.", "The remaining notes are on the crystal's structure and ground state.", "The crystal's relaxation began in space group C2/c with 48 atoms in the primitive cell, and ended within 0.03 Å of the higher symmetry of space group C2/m.", "Spin–orbit coupling narrows the gap in r²SCAN+rVV10 little, if at all. In our tests on such compounds of Pb, Bi or Po, that gap was typically 20 to 30% narrower than HSE06's, which may itself be too wide."]}, "run_times": {"this_property": ["r²SCAN single point (24 atoms, 12 k-points): 12 s on 4 vCPUs (AMD EPYC).", "r²SCAN single point (24 atoms, 60 k-points): 15 s on 16 vCPUs (AMD EPYC).", "r²SCAN single point with band energies, 3 runs (24 atoms, 12 k-points): from 19 s (bands at 70 k-points) to 25 s (bands at 61 k-points) on 16 vCPUs (AMD EPYC), summing to 67 s.", "r²SCAN+SOC single point with band energies (24 atoms, 12 k-points, with a search for the band edges over many further k-points): 27 s on 16 vCPUs (AMD EPYC).", "Together these used 30 vCPU-minutes."]}}